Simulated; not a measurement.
{"step": "SiH2Cl* → SiH2* + Cl*", "face": "ZrSi₂(021)", "about": "Part of a network of reactions for the thermal atomic layer deposition of ZrSi2 on itself. The slab was cut from the crystal at rev-vdW-DF2's lattice (a = 3.698, b = 14.789, c = 3.674 Å), and is 8.9 Å thick, with its lowest 56% of atoms held and Si outermost. In rev-vdW-DF2 it had the lowest surface energy, by only 2.8%, of 36 endings of 9 low-index faces that aren't polar, each in its smallest cell, at chemical potentials midway between those of the film's equilibria with its two neighbouring solids. In rev-vdW-DF2's tests of this slab with Cl, CO and an adatom, a finer k-mesh than the energies' moved an energy of adsorption by up to 0.02 eV (1.3%), a wider cell (where the site was the same) by 0.03 eV (2.3%), and more held layers by 0.10 eV (7.1%), where the percentages are of those energies' mean size. By rev-vdW-DF2's static energies this ending would take up more Si even at the film's Si-poor limit, so a lone fragment here binds to a face that would probably be partly covered.", "method": "Plane-wave PAW DFT in our DFT code. rev-vdW-DF2 made the structures and vibrations, from starts that learned potentials proposed, and r²SCAN+rVV10, optB88-vdW and RPBE are single points on those structures. optB88-vdW is close kin to rev-vdW-DF2, so their agreement shows little, and RPBE has no dispersion, so it binds large fragments too weakly. A star marks what is adsorbed. Each fragment is alone in its cell on a clean face, where a film that grows is crowded and rough. Energies are electronic, with no zero-point energy unless they say so. The slab is Zr18Si36, with its lowest 30 atoms held, in a cell of 0.92 nm² by 25 Å, with a dipole correction. Its k-mesh is 2×2 shifted for structures and 3×3 for energies, which are extrapolated from a Gaussian smearing of 0.2 eV. Each energy had a search for lower electronic states. rev-vdW-DF2's also tested for a magnet, and the other methods have spin only where it found one. Wavenumbers are with the slab held still, so by the reduced mass the stretch of a bond to one of its atoms is too low, by up to about half where that atom is much the lighter. Reactants and products are each at their lowest found, and apart, from runs that aren't among those timed here. Atoms count as bonded within 1.22 times the sum of their covalent radii plus 0.1 Å, and hollows of different stacking aren't told apart.", "search": "The learned potential PET-MAD began 18 scans and 40 guesses with the bonds half made, and refined the lowest, which it also tried at 24 other places. Another learned potential climbed from 32 copies of the lowest tops. DFT tried 1 of the lowest paths, and a lower one may exist. Moves between sites and conformers are taken to be faster than the step. One calculator jumped between all these structures, which is the likely cause of any warning on its trajectory's energy.", "known_errors": ["Against 15 barriers of small molecules on Ru, Rh, Ir and NiAl, derived from measurements (three are those of functionals that match molecular beams, one of them RPBE), the mean absolute error was 0.41 eV (46% of the mean size) in rev-vdW-DF2, 0.50 (55%) in r²SCAN+rVV10, 0.35 (39%) in optB88-vdW and 0.16 (18%) in RPBE. On average rev-vdW-DF2 put the 7 from the gas 0.56 eV (77%) too low, the 5 splittings on the surface 0.29 eV (31%) too low and the 3 recombinations 0.28 eV (22%) too high. In rev-vdW-DF2, 29 differences between them of over 0.2 eV (0.87 on average) were 58% off, and 86% had the right sign. So rev-vdW-DF2 missed our pass mark (0.2 eV and 25%, with differences under 50% off and 85% right in sign). RPBE met it. Trends between faces are barely tested. No measured case had a halogen, a precursor or a large ligand, or was on Mo or a silicide.", "A random 162 steps were searched again on PET-MAD alone, about three times as hard and from another seed. In rev-vdW-DF2 its top was over 0.1 eV lower (about 14% of a typical barrier) in 24, and that much higher in 11. Only 10 of the lower ones were converged saddles that lead to the products, and those were at most 0.5 eV lower.", "As a test of the program alone, VASP made r²SCAN+rVV10 single points on the same structures for 1099 steps of smaller fragments without spin. Its barriers differed from our DFT code's by a mean 0.004 eV (0.6% of their mean size), and by at most 0.03."], "outcome": "The top is a saddle that was converged on DFT's forces, with a negative curvature along its mode. DFT relaxations from its two sides gave the structures before and after it. Those could stop at 0.05 eV/Å, so either may be a shelf and no true minimum.", "top_above_the_reactants_eV": {"rev-vdW-DF2": 0.27, "r²SCAN+rVV10": 0.34, "optB88-vdW": 0.34, "RPBE": 0.52, "range": "0.25 eV, 68% of their mean size (0.07 eV without RPBE)"}, "reaction_energy_eV": {"rev-vdW-DF2": -0.61, "r²SCAN+rVV10": -0.69, "optB88-vdW": -0.5, "RPBE": -0.41, "range": "0.28 eV, 51% of their mean size (0.19 eV without RPBE)", "signs": "agree"}, "rates": {"about": "By transition-state theory, at kT/h over the highest in free energy of the top and the two sides, with no tunnelling, diffusion or count of equivalent paths. Where two fragments meet, a constant is per site, and is to be multiplied by both coverages. The adsorbate's atoms vibrate harmonically on a rigid slab, with imaginary modes and those under 50 cm⁻¹ raised to that, which understates the entropy of what is loosely bound.", "°C": [200, 300, 400], "forward": {"rev-vdW-DF2_zero_point_change_to_the_top_eV": -0.03, "rev-vdW-DF2_prefactor_over_the_top_at_300_°C_per_s": "8.5e+11", "log10_rate_constant_per_s": {"rev-vdW-DF2": [9.3, 9.8, 10.1], "r²SCAN+rVV10": [8.6, 9.2, 9.6], "optB88-vdW": [8.6, 9.2, 9.6], "RPBE": [6.7, 7.6, 8.3], "range": [2.6, 2.2, 1.8], "range_without_RPBE": [0.7, 0.6, 0.5]}}, "backward": {"rev-vdW-DF2_zero_point_change_to_the_top_eV": 0.0, "rev-vdW-DF2_prefactor_over_the_top_at_300_°C_per_s": "3.4e+12", "log10_rate_constant_per_s": {"rev-vdW-DF2": [3.2, 4.8, 6.0], "r²SCAN+rVV10": [1.5, 3.4, 4.8], "optB88-vdW": [3.5, 5.1, 6.2], "RPBE": [2.7, 4.4, 5.6], "range": [2.0, 1.7, 1.4], "range_without_RPBE": [2.0, 1.7, 1.4]}}}, "in_rev-vdW-DF2": {"apart": {"SiH2Cl*": "Si to 1 Si and 1 Zr; H to 1 Zr", "Cl*": "Cl to 1 Si and 1 Zr", "SiH2*": "Si to 2 Si and 2 Zr; H to 1 Zr"}, "along_the_path": {"before": {"eV_against_the_top_on_the_structures_mesh": -0.02, "parting_Si1–Cl4_Å": 2.42, "bonded": "Si to 2 Si and 2 Zr; H to 1 Zr; Cl to 1 Zr"}, "top": {"eV_against_the_top_on_the_structures_mesh": 0.0, "parting_Si1–Cl4_Å": 2.65, "bonded": "Si to 2 Si and 2 Zr; H to 1 Zr; Cl to 1 Si and 1 Zr"}, "after": {"eV_against_the_top_on_the_structures_mesh": -0.06, "parting_Si1–Cl4_Å": 3.11, "bonded": "Si to 2 Si and 2 Zr; H to 1 Zr; Cl to 1 Si and 1 Zr"}}, "at_the_top": {"bonds_to_the_slab_Å": {"Si1–Si(s)": [2.32, 2.41], "Si1–Zr(s)": [2.81, 3.17], "H3–Zr(s)": [2.04], "Cl4–Si(s)": [2.69], "Cl4–Zr(s)": [2.73]}, "own_bonds_Å": {"Si1–H2": 1.49, "Si1–H3": 1.62, "Si1–Cl4": 2.65}, "bader_charge_e": -0.67, "bader_charges_e": {"Si1": 1.18, "H2": -0.58, "H3": -0.63, "Cl4": -0.64}, "work_function_eV": {"clean": 4.95, "with_it": 4.83}, "d_band_centre_of_the_bonded_atoms_when_clean_eV": 1.29, "largest_move_of_a_slab_atom_Å": 0.15, "wavenumbers_cm-1": "57i 112 157 200 266 308 485 571 623 1260 1506 2158", "structure_Å": "Si1 0.00 0.00 1.01; H2 -0.01 0.15 2.49; H3 0.95 1.28 0.73; Cl4 -1.82 -1.90 1.36; Zr(s) 1.20 1.09 -1.29; Zr(s) -0.93 -2.07 -1.21; Si(s) -1.66 0.75 -0.44; Si(s) 1.64 -1.52 0.11; Si(s) -3.73 -2.53 -0.43"}}, "run_times": ["a search for a fragment's poses with the learned potential PET-MAD (58 atoms): 134 s on 16 vCPUs (Intel Xeon).", "a search for a step's saddles with the learned potential PET-MAD (58 atoms): 707 s on 16 vCPUs (Intel Xeon).", "rev-vdW-DF2 search for a saddle and its ends in our DFT code, with the learned potential PET-MAD choosing the steps (58 atoms): 195 s on 16 vCPUs (Intel Xeon).", "rev-vdW-DF2 relaxation of a slab in our DFT code (54 atoms): 18 s on 16 vCPUs (AMD EPYC).", "rev-vdW-DF2 single point on a slab in our DFT code, with a search for lower electronic states, 3 runs (54 to 58 atoms): 11 to 99 s each on 16 vCPUs (AMD EPYC).", "r²SCAN+rVV10 single point on a slab in our DFT code, with a search for lower electronic states, 2 runs (54 to 58 atoms): 34 to 105 s each on 16 vCPUs (AMD EPYC, Intel Xeon).", "optB88-vdW single point on a slab in our DFT code, with a search for lower electronic states, 2 runs (54 to 58 atoms): 31 to 50 s each on 16 vCPUs (AMD EPYC, Intel Xeon).", "RPBE single point on a slab in our DFT code, with a search for lower electronic states, 2 runs (54 to 58 atoms): 16 to 62 s each on 16 vCPUs (AMD EPYC, Intel Xeon).", "searches for saddles and their ends with a learned potential, and not DFT (58 atoms): 15 s on one shared H100.", "rev-vdW-DF2 force constants of an adsorbate by finite differences in our DFT code (58 atoms): 153 s on 16 vCPUs (AMD EPYC)."]}